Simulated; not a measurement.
{"formula": "MgV4O9", "space_group": "P4/n", "property": "refractive index and optical absorption", "method": {"name": "r²SCAN+U by independent particles, moved to HSE06's gap, without excitons, local fields, phonons or spin–orbit coupling", "program": "dft", "known_error": "We have no test on magnets, and in our tests on 54 other crystals with direct gaps over 1.2 eV, it missed the refractive index measured below the gap by 3% on average."}, "notes": ["In a magnet one shift for all transitions is crude, and those within an ion's own shell, which colour many such crystals, are missing.", "The onsets share the error of HSE06's gap. In our tests on seven magnetic oxides of Ti or V, HSE06's gap was 0.9 to 2.2 eV wider than the measured one.", "Coordinates of k are in the reciprocal axes of the conventional cell.", "The remaining notes are on the crystal's structure and ground state.", "r²SCAN+U can choose the wrong magnetic order, or give one to a crystal that really has none.", "A U can give moments to a compound with one d electron that really has none, as it does the metal SrVO₃, and VO₂, whose ions really pair."], "values": {"refractive_index_at_long_wavelengths": 2.02, "electronic_permittivity": 4.1, "refractive_index_at_589_nm": 2.07, "refractive_index_at_589_nm_by_polarisation": {"across c": 1.97, "along c": 2.26}, "birefringence_at_long_wavelengths": 0.276, "birefringence_at_589_nm": 0.29, "abbe_number": 30, "onset_of_direct_absorption_at_1_per_μm_eV": 3.96, "onset_above_band_gap_eV": 0.07, "onset_of_direct_absorption_at_10_per_μm_eV": 4.22, "direct_absorption_at_589_nm_per_μm": 0, "efficiency_of_an_ideal_solar_cell_0.5_μm_thick_by_direct_absorption_percent": 0.0}, "structure": {"origin_choice": 2, "cell": {"a": 8.165, "c": 4.821}, "sites": [["Mg", "2c", 0.25, 0.25, 0.317], ["V", "8g", 0.0338, 0.6584, 0.1401], ["O", "2a", 0.25, 0.75, 0], ["O", "8g", 0.0138, 0.3164, 0.5376], ["O", "8g", 0.0472, 0.1455, 0.0426]], "relaxed_in": "r²SCAN+U (U = 1 eV on V)", "starting_structure": "a calculated one from the Alexandria database"}, "ground_state": {"method": "r²SCAN+U", "program": "dft", "energy_above_hull_meV_per_atom": 57, "magnetic_order": "antiferromagnetic"}, "notes_on_the_results": {"notes": ["Every transition is moved up by 1.60 eV, which makes the least direct gap 3.90 eV, as in HSE06. That is also its band gap, to within 0.02 eV.", "The transition across r²SCAN+U's least direct gap, at a point near k = (0, 0, 0.14), is forbidden or nearly so: its Kane energy 2|p|²/m is under 0.01 eV. No transition at that point up to 3.0 eV higher has a mean Kane energy of 1 eV.", "The polarisations' onsets lie close together: their spread, from where one reaches 1 per μm to where all do, is 0.05 eV.", "Up to 11 eV, the mean ε₂, smoothed, has peaks of 0.89 at 4.3 eV, 0.75 at 5.2 eV and 8.5 at 8.1 eV."]}, "run_times": {"this_property": ["HSE06 single point with band energies, 2 runs (28 atoms, 45 k-points, spin-polarised): 72 s (bands at 1 k-point) and 1.9 min (bands at 7 k-points) on 16 vCPUs (AMD EPYC).", "r²SCAN+U single point with independent-particle optics, 2 runs (28 atoms, 128 k-points, spin-polarised): 69 s (1 k-point for the optics, 78 empty bands) and 19 min (114 empty bands) on 16 vCPUs (AMD EPYC).", "Together these used 6.2 vCPU-hours."]}}